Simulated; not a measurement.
{"formula": "VI2", "space_group": "P-3m1", "property": "relaxed structure and formation energy", "method": {"name": "r²SCAN+U+rVV10 (U = 1 eV on V)", "program": "our DFT code", "known_error": "On oxides and halides with a U in our tests, it missed measured formation enthalpies by 0.03 eV per atom and volumes by 2% on average. Its competing phases and elements may have used any of our builds. Put on one zero, their energies agreed within 0.13 meV per atom in nine of ten, but about one magnetic run in fifty ended in another state."}, "notes": ["A learned potential took the relaxation's first steps, and DFT finished it. No distortion of lower symmetry was looked for, except any that an order of spins or orbitals brings, so the crystal may be unstable against one.", "The values with spin–orbit coupling rest on a further run, with no atom moved and the spins started along c. All the others leave it out. In our tests on six compounds, our DFT code and VASP differed by 0.01 eV per atom on average in the coupling's effect on the formation energy.", "The hull is built from a list of measured and predicted phases of these elements, in the same method. Most of those were relaxed by a learned potential and then loosely by DFT, which in a few left the potential's cell as it was.", "The energies of the metals with a U, and of O₂, F₂ and Cl₂, each have a shift that is fitted to measured formation enthalpies.", "The formation energy is relative to V's fitted energy and solid I₂.", "Its gap is called direct or indirect in the zone of the magnetic cell, which is 4 times as large as the crystal's primitive cell and folds its bands.", "In our tests on five chlorides and bromides, the gap in r²SCAN with a U was up to 1.5 eV too narrow.", "r²SCAN+U+rVV10 can choose the wrong magnetic order, or give one to a crystal that really has none."], "caution": "Some of these results are doubtful; see the notes after them.", "values": {"formation_energy_eV_per_atom": -0.774, "energy_above_hull_meV_per_atom": 0, "band_gap_eV": 2.8, "gap_is_direct": false, "least_direct_gap_eV": 2.86, "density_g_per_cm3": 5.18, "volume_Å3_per_atom": 32.58, "magnetic_order": "antiferromagnetic", "kind_of_order_is_decided_in_this_method": false, "net_moment_μB_per_formula_unit": 0.0, "formation_energy_with_spin_orbit_eV_per_atom": -0.755, "band_gap_with_spin_orbit_eV": 2.75, "dimensions_of_bonding": 2, "is_polar": false, "nearest_neighbours_Å": {"V–I": 2.86}, "neighbours": {"V": "6 I at 2.86 Å [VI₆ octahedron]", "I": "3 V at 2.86 Å"}, "lowest_mixture_of_other_formulas": [{"formula": "V3I8", "space_group": "R-3m", "share_of_atoms": 0.917, "formation_energy_eV_per_atom": -0.627, "structure_is_by_analogy": true}, {"formula": "V", "share_of_atoms": 0.083}], "energy_above_that_mixture_meV_per_atom": -200}, "measured": ["Measured: density 5.25 g/cm³ (X-ray density).", "Measured: formation enthalpy -251.5 kJ/mol (298 K).", "Measured: formation enthalpy -262 kJ/mol (298 K).", "Measured: formation enthalpy -252 kJ/mol (CdI2 type)."], "structure": {"cell": {"a": 4.085, "c": 6.762}, "sites": [["V", "1a", 0, 0, 0], ["I", "2d", "1/3", "2/3", 0.2397]], "relaxed_in": "r²SCAN+U+rVV10 (U = 1 eV on V)", "before_relaxation": {"source": "a calculated one from the Materials Project", "space_group": "P-3m1", "cell": {"a": 4.116, "c": 7.119}, "sites": [["V", "1a", 0, 0, 0], ["I", "2d", "1/3", "2/3", 0.2232]]}}, "notes_on_the_results": {"notes": ["The lowest orders lie so close that the rougher and the final runs rank them differently, so the kind of order isn't decided.", "Through its 6 I, V shares edges with 6 V.", "The strongest bonds, judged by their lengths, form layers, and the shortest contact between those is I–I at 4.24 Å.", "Another structure of this formula, one built by analogy in space group P6_3mc, lies 1 meV per atom above the crystal, which counts as a tie, and has nearly the same volume.", "The lowest calculated mixture of competing phases rests on the fitted energy of V, with which that metal's compounds are usually off by 0.1 eV for each of its atoms, and seldom by over 0.3. Alloys and other metal-rich compounds of V are left out in r²SCAN+U+rVV10, and one of them might lower the mixture.", "In its magnetic order, a distortion strains the crystal by up to 0.5% and shifts atoms by up to 0.02 Å, which is averaged out in the structure that is given.", "Occupations of the d shells' natural orbitals, out of 1 for each spin, with U = 1 eV on V: V, majority 0.99 × 3, 0.20 × 2 and minority 0.14 × 2, 0.03 × 3."]}, "run_times": {"relaxation_and_ground_state": ["Our DFT code, r²SCAN+U+rVV10 single point, 7 runs: from 7 s (3 atoms, 144 k-points, light settings) to 12 s (6 atoms, 72 k-points, spin-polarised, light settings) on 4 vCPUs (AMD EPYC), summing to 63 s.", "Our DFT code, r²SCAN+U+rVV10 single point, 3 runs (12 atoms, 48 k-points, spin-polarised, light settings): 8 to 12 s each on 16 vCPUs (AMD EPYC), summing to 28 s.", "Our DFT code, r²SCAN+U+rVV10 relaxation, 2 runs (3 atoms, spin-polarised): 8 s (144 k-points, 2 steps) and 10 s (108 k-points, 7 steps) on 4 vCPUs (AMD EPYC).", "Our DFT code, r²SCAN+U+rVV10 relaxation, 7 runs (spin-polarised): from 8 s (3 atoms, 450 k-points, 3 steps) to 16 s (12 atoms, 144 k-points, 2 steps) on 16 vCPUs (AMD EPYC), summing to 76 s.", "Our DFT code, r²SCAN+U+rVV10 single point with band energies, 3 runs (12 atoms, spin-polarised): from 9 s (16 k-points, bands at 14 k-points) to 29 s (144 k-points, bands at 78 k-points) on 16 vCPUs (AMD EPYC), summing to 53 s.", "Our DFT code, r²SCAN+U+rVV10+SOC single point with band energies (12 atoms, 16 k-points, bands at 14 k-points): 2.1 min on 16 vCPUs (AMD EPYC).", "Together these used 81 vCPU-minutes."]}}